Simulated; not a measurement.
{"formula": "Sc5AuGa2", "space_group": "I4/mcm", "property": "optical response and colour of a metal", "method": {"name": "r²SCAN", "program": "dft", "known_error": "In our tests on 21 metals, its reflectance near 633 nm missed the measured one by 4 percentage points in the median, but by 19 to 28 in copper, TiN and AuAl₂, and in an earlier test by 38 in VN."}, "notes": ["The spectrum is that of independent particles, without local fields or spin–orbit coupling. The free electrons' damping isn't calculated, but taken as 0.1 eV. The transitions between bands are smeared by 0.1 eV, and their lifetimes, which would smooth peaks and dips, are left out.", "A reflectance is a flat surface's at normal incidence, and the colour is that of its mirror reflection in daylight. They and ε are means over polarisations. The film is free-standing and has that mean ε, and the sunlight is AM1.5G. The sphere is far smaller than the wavelength, and a value for a range is a mean over photon energy. The dip is the lowest clear local minimum from 390 to 750 nm, and its place is only rough.", "The lowest plasmon is taken as the first energy at which ε₁ rises through zero with an ε₂ under 2, or under 5 if that zero is sharp. The strongest peak of energy loss can lie far higher. Over 8 eV ε₁ often grazes zero, so the plasmon can be many eV wide, and another zero could have counted. Its energy hasn't been tested against measurement."], "structure": {"cell": {"a": 7.044, "c": 13.464}, "sites": [["Sc", "4c", 0, 0, 0], ["Sc", "16l", 0.1711, 0.6711, 0.1471], ["Au", "4a", 0, 0, 0.25], ["Ga", "8h", 0.3744, 0.8744, 0]], "relaxed_in": "r²SCAN", "starting_structure": "a calculated one from the Alexandria database"}, "values": {"unscreened_plasma_energy_of_free_electrons_eV": 1.67, "least_unscreened_plasma_energy_over_polarisations_eV": 1.24, "polarisation_of_plasmon_and_onset": "across c", "lowest_plasmon_eV": 13.7, "interband_onset_eV": null, "reflectance_percent": {"450 nm": 37, "550 nm": 44, "633 nm": 56, "650 nm": 57}, "permittivity_at_633_nm": {"ε1": -5.0, "ε2": 12}, "dip_in_reflectance": {"wavelength_nm": 420, "reflectance_percent": 35}, "interband_ε2": {"0.5 eV": 69, "0.75 eV": 57, "1 eV": 41, "1.25 eV": 30, "1.5 eV": 24, "2 eV": 11, "3 eV": 8.6, "5 eV": 6.6}, "plasmonic_quality_−ε1/ε2_at_633_nm": 0.43, "colour_CIELAB": {"L*": 74, "a*": 7, "b*": 11, "C*": 13}, "sunlight_absorbed_by_an_opaque_piece_percent": 44, "daylight_through_a_10_nm_film_percent": 42, "width_of_hyperbolic_range_eV": 0.0, "absorption_of_a_small_sphere_in_water_um2_per_um3": {"400 to 700 nm": 24, "700 to 1350 nm": 5.4}, "mean_interband_ε2_from_800_to_2500_nm": 42}, "ground_state": {"method": "r²SCAN", "program": "dft", "energy_above_hull_meV_per_atom": 49, "magnetic_order": "none"}, "notes_on_the_results": {"notes": ["The free electrons' plasma energy is 1.67 eV (1.9 across c and 1.2 along c). The plasmon is given for light polarised across c, where the crystal conducts best. That polarisation's ε₁ first rises through zero at 2.41 eV, but with an ε₂ of 7.3 that is too damped to count as a plasmon. The lowest zero that is sharp, or has little loss, is the plasmon at 13.70 eV.", "Up to 8 eV, the mean ε₂ of the transitions between bands has a local peak of 10 at 6.1 eV. For light polarised across c, the ε₂ of the transitions between bands is already over 1 at 0.3 eV, the lowest energy that is looked at, so no onset is given. A clear window, in which it stays under 1 just above the plasmon, is looked for only where the plasmon lies under 5 eV.", "At 633 nm, depending on the polarisation, it reflects 59% across c and 49% along c, a contrast of 10 points.", "The absorption of a small sphere of it in water has no strong, clear peak between 0.5 and 5 eV. The sphere's plasmon needs ε₁ near −3.5 and a small ε₂.", "From 3.84 eV to 4.77 eV, ε₁ is negative for one polarisation and positive for another, and that is the widest of several such stretches. But to count as hyperbolic it has to be larger in size than ε₂ in both, and no such range is 0.05 eV wide. Within that stretch it comes nearest at 4.21 eV, where ε is 1.2 + 5.6i across c and −1.7 + 7.7i along c."]}, "run_times": {"this_property": ["r²SCAN single point with independent-particle optics (16 atoms, 200 k-points, 100-point k-mesh for the optics, 246 bands, k·p interpolation between the k-points): 2.2 min on 4 vCPUs (AMD EPYC)."]}}